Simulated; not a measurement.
{"formula": "Ba4CrSn3O12", "space_group": "Im-3m", "property": "orbital make-up of the electronic states", "method": {"name": "r²SCAN+U (U = 1 eV on Cr), with Löwdin's projections of the states", "program": "our DFT code", "known_error": "In our tests on eleven compounds of Cr to Ni, VASP's U, which acts on other orbitals than our DFT code's, gave the d states 1 to 9 points more of the valence edge, in one made the lowest empty state another band's, and moved the d states' centre up by up to 0.4 eV and the anion's p down by up to 0.6 in the five where those were compared, while another choice of orbitals often changes a share by 10 to 60% of itself."}, "notes": ["Our DFT code projects the states on free atoms' orbitals, made orthogonal by Löwdin's method, and our own script averages over energy, so counts and shares are approximate.", "A shell's centre is the mean energy of the middle 80% of its filled states, over all its element's atoms, and its marks are the means around their 10% and 90% points. Its count includes its share of the bonds, so a formally empty shell has one too.", "What a shell has below the lowest energy that is counted, as in the 2s bands of N, O and F, is left out, so its count can be short.", "Energies are from the valence-band top, and states are counted down to −12 eV, or −17 for Ba 5p and Sn 5s. A shell may have gaps between its marks, so its centre is a mean and needn't be a level. Weight in a distant band can pull a mark far out, and the centre too.", "The U lowers the filled states of the shell that it acts on and raises the empty ones, so these figures depend on its size.", "The shares of the highest filled and the lowest empty state are means over any states that are degenerate with them. Those within 0.3 eV can differ, since a flatter band nearby can outweigh that state.", "The rest of the states lies in shells that aren't named, such as most elements' outer s, or in no orbital, as between the atoms. Most metals' empty p shells aren't projected on, so their neighbours' counts and shares take in part of that weight.", "The empty d shell of Ba is projected on for the shares, and not for the counts.", "The d shell of Ba is wide enough to take in part of the neighbours' states, so its weight in the filled states can be too high.", "These states are calculated without spin–orbit coupling, which would split Ba 5p and Sn 5p.", "The remaining notes are on the crystal's structure and ground state.", "r²SCAN+U can choose the wrong magnetic order, or give one to a crystal that really has none."], "caution": "The crystal's structure or ground state is in some doubt; see the notes after the results.", "values": {"filled_shells": {"Ba 5p": {"electrons_per_atom": 5.9, "centre_eV": -10.63, "lower_mark_eV": -10.9, "upper_mark_eV": -9.2}, "Cr 3d": {"electrons_per_atom": 4.0, "centre_eV": -2.89, "lower_mark_eV": -4.6, "upper_mark_eV": -0.2}, "Sn 5s": {"electrons_per_atom": 0.6, "centre_eV": -7.26, "lower_mark_eV": -8.4, "upper_mark_eV": -5.0}, "Sn 5p": {"electrons_per_atom": 0.9, "centre_eV": -4.56, "lower_mark_eV": -7.7, "upper_mark_eV": -2.3}, "O 2p": {"electrons_per_atom": 5.2, "centre_eV": -2.29, "lower_mark_eV": -5.4, "upper_mark_eV": -0.8}}, "shares_within_0.3_eV_of_the_valence_band_top_percent": {"O 2p": 54, "Cr 3d": 38, "Ba 5d": 3, "the rest": 4}, "shares_within_0.3_eV_of_the_conduction_band_bottom_percent": {"Cr 3d": 62, "O 2p": 31, "Ba 5d": 3, "the rest": 3}, "shares_of_the_highest_filled_state_percent": {"O 2p": 60, "Cr 3d": 35, "the rest": 5}, "shares_of_the_lowest_empty_state_percent": {"Cr 3d": 67, "O 2p": 25, "Ba 5d": 6, "the rest": 2}, "other_spins_edge_below_the_valence_band_top_eV": 0.37, "other_spins_edge_above_the_conduction_band_bottom_eV": 1.72, "top_and_bottom_have_opposite_spins": false}, "structure": {"cell": {"a": 8.162}, "sites": [["Ba", "8c", 0.25, 0.25, 0.25], ["Cr", "2a", 0, 0, 0], ["Sn", "6b", 0, 0.5, 0.5], ["O", "12d", 0.25, 0, 0.5], ["O", "12e", 0.2418, 0, 0]], "relaxed_in": "r²SCAN+U (U = 1 eV on Cr)", "starting_structure": "a calculated one from the Alexandria database"}, "ground_state": {"method": "r²SCAN+U", "program": "our DFT code", "energy_above_hull_meV_per_atom": 47, "magnetic_order": "ferromagnetic", "kind_of_order_is_decided_in_this_method": false}, "notes_on_the_results": {"notes": ["The highest energy at which Ba 5p holds most of the states is −10.26 eV, and the next band begins 1.40 eV above that.", "The remaining notes are on the crystal's structure and ground state.", "The magnetic order is undecided, since the lowest states are too close to rank with confidence. The spins lie 7.1 Å or more apart and hardly couple, so they would be paramagnetic at all but the lowest temperatures.", "The gap depends on the order: in r²SCAN+U and on the same k-points, another state, with opposed spins and no net moment, has a gap that is 0.21 eV wider.", "The electrons with a U may settle in several states, and this is the lowest that a search found in this cell.", "In our tests on oxides of tetravalent or pentavalent Cr, so narrow a gap in r²SCAN with a U was typically a quarter of HSE06's. So it may be several times too narrow, though the only one that we could set against measurement was too wide."]}, "run_times": {"this_property": ["Our DFT code, r²SCAN+U single point with density of states, 2 runs (20 atoms, 5×5×5 k-mesh, 10×10×10 k-mesh for the density of states, spin-polarised): 58 to 59 s each on 16 vCPUs (AMD EPYC).", "Of these, the runs added for the analysis of the shells (methods run: r²SCAN+U) used 15 vCPU-minutes.", "Of these, the runs added for the analysis of the band edges (methods run: r²SCAN+U) used 16 vCPU-minutes.", "A calculation may also rest on runs that weren't added for it."]}}